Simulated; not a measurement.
{"formula": "TlBiP2S6", "space_group": "P2_1", "property": "electronic permittivity and Born charges", "method": {"name": "HSE06 perturbation theory, with the ions held, on the structure from r²SCAN", "program": "dft", "known_error": "In our tests of HSE06 on 19 crystals without moments, the electronic permittivity was typically 2% from the measured one, and at worst 35% too low."}, "notes": ["The indices and the reflectance, at normal incidence, hold well below the gap and above the vibrations, and the polarisability is by Clausius and Mossotti's relation. A single permittivity is a mean over directions, and the single index and the reflectance follow from the mean electronic permittivity. The principal indices are listed lowest first, and the birefringence is their spread.", "Tensors have x along a and y in the plane of a and b, and a Born tensor is that of the atom at its site's listed position, with a row for each direction of the field. An element's sites are numbered in the structure's order.", "The structure's stability wasn't tested in HSE06.", "The values leave out spin–orbit coupling.", "The remaining notes are on the crystal's structure and ground state.", "Without spin–orbit coupling, the gap in r²SCAN of a compound of Pb, Bi or Po can be far wider than the real one, as it is in PbTe and Bi₂Te₃.", "With spin–orbit coupling a gap in r²SCAN is usually too narrow, so it needn't be nearer the real one than the gap without."], "caution": "Some of these results are doubtful; see the notes after them.", "structure": {"cell": {"a": 6.684, "b": 7.519, "c": 9.936, "beta": 91.58}, "sites": [["Tl", "2a", 0.1944, 0, 0.0021], ["Bi", "2a", 0.2924, 0.2601, 0.4838], ["P", "2a", 0.1895, 0.7151, 0.3272], ["P", "2a", 0.3004, 0.4904, 0.2006], ["S", "2a", 0.071, 0.3017, 0.7521], ["S", "2a", 0.0903, 0.3001, 0.2304], ["S", "2a", 0.1546, 0.601, 0.5143], ["S", "2a", 0.3309, 0.5732, 0.0143], ["S", "2a", 0.411, 0.9034, 0.328], ["S", "2a", 0.4473, 0.9111, 0.692]], "relaxed_in": "r²SCAN", "starting_structure": "a measured one from the Crystallography Open Database"}, "values": {"electronic_permittivity": 6.26, "refractive_index": 2.5, "principal_refractive_indices": [2.466, 2.503, 2.538], "birefringence": 0.072, "reflectance_below_the_gap": 0.184, "electronic_polarisability_Å3_per_formula_unit": 38.0, "electronic_permittivity_tensor": [[6.19, 0, 0.16], [0, 6.27, 0], [0.16, 0, 6.34]], "born_charges_e": [{"site": "Tl", "mean": 2.15, "tensor": [[2.11, -0.01, 0.22], [-0.1, 1.82, -0.02], [0.01, -0.28, 2.53]]}, {"site": "Bi", "mean": 4.78, "tensor": [[4.77, -0.07, 0.27], [0.3, 4.97, -0.67], [0.06, -0.42, 4.61]]}, {"site": "P1", "mean": 1.95, "tensor": [[2.87, 0.7, 0.5], [0.9, 2.21, -1.27], [0.65, 0.26, 0.78]]}, {"site": "P2", "mean": 1.99, "tensor": [[0.89, 0.13, -0.23], [0.34, 1.74, -0.52], [0.26, -0.87, 3.32]]}, {"site": "S1", "mean": -1.85, "tensor": [[-2.48, -0.16, 0.22], [-0.44, -1.18, 0.08], [0.23, 0.05, -1.9]]}, {"site": "S2", "mean": -1.8, "tensor": [[-1.21, -0.16, -0.82], [-0.59, -1.89, 0.09], [-0.65, 0.1, -2.31]]}, {"site": "S3", "mean": -1.76, "tensor": [[-1.62, 0.75, 0.04], [0.84, -2.5, 0.52], [0.14, -0.02, -1.17]]}, {"site": "S4", "mean": -1.69, "tensor": [[-1.43, 0.09, 0.35], [0.11, -1.18, 0.52], [0.33, 0.69, -2.48]]}, {"site": "S5", "mean": -2.09, "tensor": [[-2.24, -0.28, -0.83], [-0.69, -2.59, -0.33], [-0.98, -0.16, -1.43]]}, {"site": "S6", "mean": -1.67, "tensor": [[-1.65, 0.48, 0.27], [0.24, -1.41, -0.39], [-0.06, -0.45, -1.96]]}]}, "ground_state": {"method": "r²SCAN", "program": "dft", "energy_above_hull_meV_per_atom": 0, "magnetic_order": "none"}, "notes_on_the_results": {"notes": ["Those differ slightly, which adds to the error of any difference between the runs, and can by itself fail a check.", "The field's k-mesh was a little too coarse. So HSE06's response is corrected by two thirds of the change that r²SCAN shows from that mesh to a converged one, since HSE06's electronic permittivity changed by about that share in our tests. Uncorrected, the mean electronic permittivity is 6.12."]}, "run_times": {"this_property": ["HSE06 single point (20 atoms, 12 k-points): 21 s on 16 vCPUs (Intel Xeon).", "HSE06 DFPT permittivity and Born charges with their ground state (20 atoms, 12 k-points): 11 min on 32 vCPUs (Intel Xeon).", "r²SCAN DFPT permittivity and Born charges with their ground state (20 atoms, 12 k-points): 46 s on 16 vCPUs (AMD EPYC).", "r²SCAN DFPT permittivity and Born charges with their ground state (20 atoms, 36 k-points, further k-points of its own for the field's response): 49 s on 16 vCPUs (AMD EPYC).", "Together these used 6.4 vCPU-hours."]}}